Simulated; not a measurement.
{"formula": "C26H32N2", "space_group": "P-1", "property": "effective masses", "method": {"name": "r²SCAN+rVV10 without spin–orbit coupling or phonons, as the bare bands' conductivity masses, averaged over each edge's carriers at 300 K", "program": "The DFT code and BoltzTraP2 26.3.1"}, "notes": ["A carrier's mass is the harmonic mean over directions.", "The distance to the next band is the least at one k-point, among the states within 0.1 eV of the edge.", "Values are capped at 50 mₑ. A heavier mass is only rough, and the interpolation's noise can make it far too light.", "Coordinates of k are in the reciprocal axes of the conventional cell."], "caution": "Some of these results are doubtful; see the notes after them.", "structure": {"cell": {"a": 7.413, "b": 7.858, "c": 8.997, "alpha": 102.52, "beta": 103.04, "gamma": 97.11}, "sites": [["C", "2i", 0.014, 0.2669, 0.2022], ["C", "2i", 0.0141, 0.4653, 0.2501], ["C", "2i", 0.1638, 0.5839, 0.2077], ["C", "2i", 0.198, 0.1316, 0.6697], ["C", "2i", 0.2048, 0.2128, 0.253], ["C", "2i", 0.2448, 0.175, 0.831], ["C", "2i", 0.2805, 0.0018, 0.5864], ["C", "2i", 0.3639, 0.5817, 0.2993], ["C", "2i", 0.3749, 0.0911, 0.9183], ["C", "2i", 0.4078, 0.9195, 0.6661], ["C", "2i", 0.4162, 0.1304, 0.0839], ["C", "2i", 0.4565, 0.4377, 0.221], ["C", "2i", 0.4593, 0.9594, 0.8337], ["H", "2i", 0.0374, 0.7831, 0.9263], ["H", "2i", 0.0353, 0.5069, 0.3786], ["H", "2i", 0.0853, 0.8013, 0.7471], ["H", "2i", 0.1263, 0.5116, 0.8018], ["H", "2i", 0.0979, 0.1964, 0.6049], ["H", "2i", 0.1375, 0.72, 0.2337], ["H", "2i", 0.152, 0.5455, 0.0807], ["H", "2i", 0.183, 0.0683, 0.2306], ["H", "2i", 0.1824, 0.2725, 0.8975], ["H", "2i", 0.2435, 0.9682, 0.4587], ["H", "2i", 0.2639, 0.2659, 0.3812], ["H", "2i", 0.3611, 0.5682, 0.4175], ["H", "2i", 0.4095, 0.5651, 0.6957], ["H", "2i", 0.4557, 0.708, 0.3162], ["H", "2i", 0.4701, 0.8212, 0.6012], ["H", "2i", 0.4952, 0.4732, 0.1194], ["N", "2i", 0.3344, 0.2642, 0.1633]], "relaxed_in": "r²SCAN+rVV10", "starting_structure": "a measured one from the Crystallography Open Database"}, "values": {"electron_mass_mₑ": 2.5, "electron_masses_by_direction_mₑ": {"at 6° from [101]": 0.99, "at 18° from [10−1]": 5.3, "normal to the ac plane": "over 50"}, "electron_density_of_states_mass_mₑ": 4.5, "effective_density_of_conduction_states_at_300_K_per_cm3": 2.4e+20, "conduction_bottom_at": "zone-boundary point k = (0.5, −0.5, 0)", "distance_to_the_next_conduction_band_eV": 1.36, "hole_mass_mₑ": 8.7, "hole_masses_by_direction_mₑ": {"at 4° from c": 4.3, "at 4° from [1−10]": 10, "at 16° from [110]": "over 50"}, "hole_density_of_states_mass_mₑ": 9.0, "effective_density_of_valence_states_at_300_K_per_cm3": 6.8e+20, "valence_top_at": "near k = (−0.3, 0.21, 0.4)", "distance_to_the_next_valence_band_eV": 0.15}, "ground_state": {"method": "r²SCAN+rVV10", "program": "dft", "energy_above_hull_meV_per_atom": 129, "magnetic_order": "none"}, "notes_on_the_results": {"notes": ["Electrons, whose edge lies at the zone-boundary point k = (0.5, −0.5, 0): 0.99 mₑ at 6° from [101], 5.26 at 18° from [10−1] and 100 normal to the ac plane, with a harmonic mean of 2.47. Their density-of-states mass, with all bands and valleys, is 4.55 mₑ. At the edge's own wavevector, the next band lies 1.57 eV higher. Among the states within 0.1 eV of the edge, that vertical distance falls to about 1.36 eV.", "Holes, whose edge lies at a point near k = (−0.3, 0.21, 0.4): 4.34 mₑ at 4° from c, 10.2 at 4° from [1−10] and 66 at 16° from [110], with a harmonic mean of 8.73. Their density-of-states mass, with all bands and valleys, is 9.03 mₑ. At the edge's own wavevector, the next band lies 0.30 eV lower. Among the states within 0.1 eV of the edge, that vertical distance falls to about 0.15 eV.", "HSE06 puts the valence top at zone-boundary point k = (0.5, 0, −0.5), so the holes' masses may differ from these.", "The remaining notes are on the crystal's structure and ground state.", "In our tests on crystals of molecules, so narrow a gap in r²SCAN+rVV10 was typically 25 to 40% narrower than HSE06's, which may itself be too narrow."], "on_the_method": {"known_error": "We have no test on crystals of molecules or on bands as narrow as its holes', whose masses depend strongly on the functional, and whose real carriers often hop as small polarons."}}, "run_times": {"this_property": ["r²SCAN+rVV10 single point with band energies, 6 runs (60 atoms, 18 k-points): from 6 s (bands at 1 k-point) to 40 s (bands at 320 k-points) on 16 vCPUs, summing to 2.2 min.", "BoltzTraP2, band interpolation and Boltzmann transport (60 atoms, 4 bands, 578 irreducible k-points): 8 s on 4 vCPUs (AMD EPYC).", "Together these used 36 vCPU-minutes."]}}